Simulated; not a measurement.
{"formula": "La5PTe4", "space_group": "I4/mmm", "property": "electric field gradients and quadrupole couplings", "method": {"name": "r²SCAN+rVV10", "program": "dft", "known_error": "In our tests on 74 crystals, 83 quadrupole couplings of various elements lay typically 10% from the measured ones, and within 25% four times in five, though small ones can be far off."}, "notes": ["The gradients are for atoms at rest. Vzz is the tensor's principal value of largest size. A coupling is the size of eQVzz/h, for the isotope's tabulated quadrupole moment Q (Stone, IAEA, INDC(NDS)-0833, 2021). A site's number counts its element's sites in the structure's order.", "Spin–orbit coupling is left out, which can move the gradients at and beside Te. In our tests it moved some heavy elements' by next to nothing, and Bi's in Bi₂Se₃ by over half."], "caution": "Some of these results are doubtful; see the notes after them.", "structure": {"cell": {"a": 4.502, "c": 32.069}, "sites": [["La", "2a", 0, 0, 0], ["La", "4e", 0, 0, 0.204], ["La", "4e", 0, 0, 0.4098], ["P", "2b", 0, 0, 0.5], ["Te", "4e", 0, 0, 0.101], ["Te", "4e", 0, 0, 0.3052]], "relaxed_in": "r²SCAN+rVV10", "starting_structure": "a calculated one from the Alexandria database"}, "values": {"sites": {"La1": {"Vzz_1e21_V_per_m2": 3.2, "asymmetry": 0.0, "Vzz_axis": "along c (towards a neighbouring Te)", "isotope": "139La", "quadrupole_coupling_size_MHz": 15.9, "highest_NQR_line_MHz": 3.42}, "La2": {"Vzz_1e21_V_per_m2": 3.34, "asymmetry": 0.0, "Vzz_axis": "along c (towards a neighbouring Te)", "isotope": "139La", "quadrupole_coupling_size_MHz": 16.6, "highest_NQR_line_MHz": 3.56}, "La3": {"Vzz_1e21_V_per_m2": -2.59, "asymmetry": 0.0, "Vzz_axis": "along c (towards a neighbouring P)", "isotope": "139La", "quadrupole_coupling_size_MHz": 12.9, "highest_NQR_line_MHz": 2.76}, "P": {"Vzz_1e21_V_per_m2": -2.98, "asymmetry": 0.0}, "Te1": {"Vzz_1e21_V_per_m2": 1.73, "asymmetry": 0.0}, "Te2": {"Vzz_1e21_V_per_m2": 3.09, "asymmetry": 0.0}}}, "ground_state": {"method": "r²SCAN+rVV10", "program": "dft", "energy_above_hull_meV_per_atom": 36, "magnetic_order": "none"}, "notes_on_the_results": {"notes": ["At P, Te1 and Te2, a coarser mesh of k-points may change the gradient by up to a quarter, or by 0.04 × 10²¹ V/m² where it is small."]}, "run_times": {"this_property": ["r²SCAN+rVV10 single point with electric field gradients, 2 runs (10 atoms): 15 s (675 k-points) and 24 s (1,323 k-points) on 16 vCPUs (AMD EPYC)."]}}